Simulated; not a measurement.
{"formula": "Ba3Bi2(PO4)4", "space_group": "C2/c", "property": "relaxed structure and formation energy", "method": {"name": "r²SCAN", "program": "dft", "known_error": "On oxides and halides in our tests, it missed measured formation enthalpies by 0.07 eV per atom and volumes by 1% on average. Its competing phases and elements may have used one too. Put on one zero, their energies agreed within 0.13 meV per atom in nine of ten, but about one magnetic run in fifty ended in another state."}, "notes": ["A learned potential took the relaxation's first steps, and DFT finished it. No distortion of lower symmetry was looked for, except any that an order of spins or orbitals brings, so the crystal may be unstable against one.", "The values with spin–orbit coupling rest on a further run, with no atom moved. All the others leave it out. In our tests on four compounds of Pb, formation energies lay 0.12 eV per atom below measured enthalpies on average without the coupling, and 0.03 below with it.", "The hull is built from a list of measured and predicted phases of these elements, in the same method. Most of those were relaxed by a learned potential and then loosely by DFT, which in a few left the potential's cell as it was.", "Without spin–orbit coupling, which lowers free atoms of Tl, Pb, Bi and Po, the cohesive energy is too high.", "A label such as Ba1 counts that element's sites, in the structure's order.", "The formation energy is relative to bcc Ba, rhombohedral Bi, black P (measured enthalpies usually start from red P or else from white P, which lies higher) and O₂ molecules.", "Our list of phases has no other structure of this formula, so none was compared.", "With spin–orbit coupling a gap in r²SCAN is usually too narrow, so it needn't be nearer the real one than the gap without."], "caution": "Some of these results are doubtful; see the notes after them.", "values": {"formation_energy_eV_per_atom": -2.653, "energy_above_hull_meV_per_atom": 0, "cohesive_energy_eV_per_atom": 5.44, "band_gap_eV": 4.54, "gap_is_direct": true, "least_direct_gap_eV": 4.54, "density_g_per_cm3": 5.43, "volume_Å3_per_atom": 14.8, "magnetic_order": "none", "formation_energy_with_spin_orbit_eV_per_atom": -2.613, "band_gap_with_spin_orbit_eV": 3.76, "least_direct_gap_with_spin_orbit_eV": 3.76, "dimensions_of_bonding": 3, "is_polar": false, "nearest_neighbours_Å": {"P–O": 1.5, "Bi–O": 2.2, "Ba–O": 2.7}, "neighbours": {"Ba1": "8 O at 2.71 to 2.86 Å [2 more O at 3.42 Å]", "Ba2": "10 O at 2.70 to 3.21 Å [1 more O at 3.51 Å]", "Bi": "7 O at 2.20 to 2.94 Å [1 more O at 3.18 Å]", "P1 and P2": "4 O at 1.50 to 1.58 Å", "O1": "1 P at 1.54 Å, 2 Bi at 2.60 and 2.94 Å and 1 Ba at 2.79 Å", "O2": "1 P at 1.52 Å and 3 Ba (1 at 2.71, 1 at 2.82 and 1 at 3.21 Å)", "O3": "1 P at 1.57 Å and 2 Bi at 2.30 and 2.81 Å", "O4 and O6": "1 P at 1.58 Å, 1 Bi at 2.20 to 2.38 Å (P–O–Bi 105 to 107°) and 2 Ba at 2.78 to 2.88 Å", "O5": "1 P at 1.56 Å, 1 Bi at 2.23 Å (P–O–Bi 112°) and 1 Ba at 2.90 Å", "O7": "1 P at 1.50 Å and 2 Ba at 2.70 and 2.86 Å", "O8": "1 P at 1.52 Å and 3 Ba (1 at 2.80, 1 at 2.90 and 1 at 3.12 Å)"}, "shortest_distances_of_other_pairs_Å": {"Bi–P": 3.02, "Ba–P": 3.44, "Bi–Bi": 3.87}, "lowest_mixture_of_other_formulas": [{"formula": "Ba3(PO4)2", "space_group": "R-3m", "share_of_atoms": 0.52, "formation_energy_eV_per_atom": -3.151, "structure_is_from": "the Materials Project"}, {"formula": "BiPO4", "space_group": "P2_1/c", "share_of_atoms": 0.48, "formation_energy_eV_per_atom": -2.089, "structure_is_from": "the Materials Project"}], "energy_above_that_mixture_meV_per_atom": -12}, "measured": ["Measured at an unlisted temperature: a = 20.298 Å, b = 8.730 Å, c = 8.766 Å and β = 109.98° (Acta Crystallographica C 41, 1717, 1985; COD 1007260). The relaxed volume is 1.4% larger. In the measured cell, the relaxed fractional coordinates put every atom within 0.07 Å of its measured place.", "Measured: volume 14.60 Å³/atom (diffraction)."], "structure": {"cell": {"a": 20.474, "b": 8.804, "c": 8.739, "beta": 109.99}, "sites": [["Ba", "4e", 0, 0.0548, 0.25], ["Ba", "8f", 0.2166, 0.0622, 0.7744], ["Bi", "8f", 0.0812, 0.4418, 0.6843], ["P", "8f", 0.1112, 0.2127, 0.9876], ["P", "8f", 0.1447, 0.3061, 0.4508], ["O", "8f", 0.0651, 0.319, 0.4031], ["O", "8f", 0.0737, 0.0889, 0.0467], ["O", "8f", 0.0795, 0.3736, -0.0034], ["O", "8f", 0.0949, 0.1934, 0.7987], ["O", "8f", 0.1695, 0.4263, 0.3517], ["O", "8f", 0.1733, 0.358, 0.6347], ["O", "8f", 0.1708, 0.1485, 0.4386], ["O", "8f", 0.1896, 0.2079, 0.0731]], "relaxed_in": "r²SCAN", "before_relaxation": {"source": "a measured one from the Crystallography Open Database", "space_group": "C2/c", "cell": {"a": 20.298, "b": 8.73, "c": 8.766, "beta": 109.98}, "sites": [["Ba", "4e", 0, 0.0555, 0.25], ["Ba", "8f", 0.2168, 0.0627, 0.7753], ["Bi", "8f", 0.081, 0.4454, 0.6881], ["P", "8f", 0.1112, 0.2111, 0.991], ["P", "8f", 0.1447, 0.307, 0.4501], ["O", "8f", 0.0649, 0.3197, 0.3963], ["O", "8f", 0.0737, 0.0854, 0.0487], ["O", "8f", 0.0787, 0.3709, 0.0024], ["O", "8f", 0.0954, 0.195, 0.8041], ["O", "8f", 0.1696, 0.4308, 0.3529], ["O", "8f", 0.1706, 0.3567, 0.6327], ["O", "8f", 0.1723, 0.1503, 0.4387], ["O", "8f", 0.1909, 0.2065, 0.0767]]}}, "notes_on_the_results": {"notes": ["Through its 8 O, Ba1 shares edges with 4 Ba and 2 P, and corners with 2 Ba, 6 Bi and 4 P. Through its 10 O, Ba2 shares edges with 6 Ba, 2 Bi and 3 P, and corners with 1 Ba and 4 P. Through its 7 O, Bi shares edges with 2 Ba, 2 Bi and 3 P, and corners with 3 Ba and 1 P. Through its 4 O, P1 shares edges with 3 Ba and 1 Bi, and corners with 2 Ba and 1 Bi. Through its 4 O, P2 shares edges with 1 Ba and 2 Bi, and corners with 4 Ba.", "The relaxed crystal is itself among the listed phases, one from the Materials Project, and the Materials Project or the COD lists a sample in its space group.", "No moments survive from a start with parallel spins.", "The band gap is direct, at Γ. The conduction bands are as low at the zone-boundary point k = (1, 0, 0), to within 0.01 eV. Here k is in the reciprocal axes of the conventional cell.", "Its band edges weren't searched for again with spin–orbit coupling, so its gap with that may be too wide.", "Without spin–orbit coupling, a wide gap in r²SCAN of an oxide of Bi is typically within about 10% of the measured edge of absorption."]}, "run_times": {"relaxation_and_ground_state": ["The learned potential PET-MAD, first guess at the structure, which DFT may not use (50 atoms): 18 s on 4 vCPUs (AMD EPYC).", "r²SCAN single point, 2 runs (50 atoms): 17 s (16 k-points, spin-polarised) and 26 s (60 k-points) on 16 vCPUs (AMD EPYC).", "r²SCAN single point (50 atoms, 9 k-points): 20 s on 4 vCPUs (AMD EPYC).", "r²SCAN relaxation (50 atoms, 16 k-points, 9 steps): 29 s on 16 vCPUs (AMD EPYC).", "r²SCAN single point with band energies, 2 runs (50 atoms, 16 k-points): 26 s (bands at 32 k-points) and 39 s (bands at 59 k-points) on 16 vCPUs (AMD EPYC).", "r²SCAN+SOC single point with band energies (50 atoms, 9 k-points, bands at 12 k-points): 46 s on 16 vCPUs (AMD EPYC).", "Together these used 51 vCPU-minutes."]}}